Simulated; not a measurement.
{"formula": "Sr3Sb4S9", "space_group": "Pna2_1", "property": "band gap", "method": {"name": "HSE06, without phonons or spin–orbit coupling, but for the values that name the coupling", "program": "dft", "known_error": "In our tests on 150 semiconductors to which it gave 1 to 4 eV, HSE06 missed the measured gap by 0.3 eV on average, and was up to about 1 eV too narrow in ionic ones."}, "notes": ["The change that spin–orbit coupling makes to the gap is from HSE06 made self-consistent with it.", "In our tests on 16 gaps under 4 eV, HSE06 with the coupling was 0.2 eV narrower than measured on average, and it can be 1 eV narrower in an ionic crystal."], "values": {"band_gap_eV": 1.69, "gap_type": "direct", "valence_top_at": "Γ", "conduction_bottom_at": "Γ", "least_direct_gap_eV": 1.69, "band_gap_with_spin_orbit_eV": 1.63, "least_direct_gap_with_spin_orbit_eV": 1.63}, "structure": {"cell": {"a": 16.401, "b": 24.094, "c": 4.055}, "sites": [["Sr", "4a", 0.0563, 0.2336, 0], ["Sr", "4a", 0.1231, 0.0543, -0.0083], ["Sr", "4a", 0.1732, 0.6742, 0.5197], ["Sb", "4a", 0.0326, 0.3924, 0.5785], ["Sb", "4a", 0.0914, 0.8938, 0.9256], ["Sb", "4a", 0.1636, 0.5084, 0.0545], ["Sb", "4a", 0.2473, 0.3223, 0.5957], ["S", "4a", 0.0385, 0.6966, 0.0142], ["S", "4a", 0.0495, 0.1377, 0.4754], ["S", "4a", 0.0614, 0.5693, 0.5011], ["S", "4a", 0.0629, 0.963, 0.4824], ["S", "4a", 0.1351, 0.8043, 0.5057], ["S", "4a", 0.136, 0.3478, 0.006], ["S", "4a", 0.2044, 0.2261, 0.5363], ["S", "4a", 0.2425, 0.4668, 0.5129], ["S", "4a", 0.248, 0.5915, 0.0114]], "relaxed_in": "r²SCAN+rVV10", "starting_structure": "a measured one from the Crystallography Open Database"}, "ground_state": {"method": "r²SCAN+rVV10", "program": "dft", "energy_above_hull_meV_per_atom": 0, "band_gap_eV": 1.31, "band_gap_with_spin_orbit_eV": 1.26, "magnetic_order": "none"}, "run_times": {"this_property": ["HSE06 single point with band energies, 2 runs (64 atoms, 4 k-points): 60 s (bands at 1 k-point) and 86 s (bands at 2 k-points) on 32 vCPUs (AMD EPYC).", "HSE06+SOC single point with band energies (64 atoms, 4 k-points, bands at 1 k-point): 5.5 min on 32 vCPUs (AMD EPYC).", "Together these used 4.3 vCPU-hours."]}}